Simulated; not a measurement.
{"formula": "LiZnSb", "space_group": "P6_3mc", "property": "electronic permittivity and Born charges", "method": {"name": "HSE06 perturbation theory, with the ions held, on the structure from r²SCAN", "program": "dft", "known_error": "In our tests of HSE06 on 19 crystals without moments, the electronic permittivity was typically 2% from the measured one, and at worst 35% too low."}, "notes": ["The indices and the reflectance, at normal incidence, hold well below the gap and above the vibrations, and the polarisability is by Clausius and Mossotti's relation. A single permittivity is a mean over directions, and the single index and the reflectance follow from the mean electronic permittivity. The principal indices are listed lowest first, and the birefringence is their spread.", "Tensors have x along a and y in the plane of a and b, and a Born tensor is that of the atom at its site's listed position, with a row for each direction of the field.", "The structure's stability wasn't tested in HSE06.", "The values leave out spin–orbit coupling.", "The remaining notes are on the crystal's structure and ground state.", "With spin–orbit coupling a gap in r²SCAN is usually too narrow, so it needn't be nearer the real one than the gap without."], "caution": "Some of these results are doubtful; see the notes after them.", "values": {"electronic_permittivity": 13.7, "refractive_index": 3.71, "principal_refractive_indices": [3.661, 3.661, 3.794], "birefringence": 0.133, "reflectance_below_the_gap": 0.331, "electronic_polarisability_Å3_per_formula_unit": 11.7, "electronic_permittivity_tensor": [[13.4, 0, 0], [0, 13.4, 0], [0, 0, 14.4]], "born_charges_e": [{"site": "Li", "mean": 1.52, "tensor": [[1.55, 0, 0], [0, 1.55, 0], [0, 0, 1.44]]}, {"site": "Zn", "mean": 1.61, "tensor": [[1.6, 0, 0], [0, 1.6, 0], [0, 0, 1.64]]}, {"site": "Sb", "mean": -3.13, "tensor": [[-3.15, 0, 0], [0, -3.15, 0], [0, 0, -3.08]]}]}, "structure": {"cell": {"a": 4.42, "c": 7.171}, "sites": [["Li", "2a", 0, 0, 0], ["Zn", "2b", "1/3", "2/3", 0.167], ["Sb", "2b", "1/3", "2/3", 0.7844]], "relaxed_in": "r²SCAN", "starting_structure": "a calculated one from the Materials Project"}, "ground_state": {"method": "r²SCAN", "program": "dft", "energy_above_hull_meV_per_atom": 0, "magnetic_order": "none"}, "notes_on_the_results": {"notes": ["Where the gap without exact exchange is narrow or closed, as it is here, HSE06's electronic permittivity can be far off.", "The remaining notes are on the crystal's structure and ground state.", "Without spin–orbit coupling, a narrow gap in r²SCAN of a compound of Sb, Te, Hg or Tl can be too wide as well as too narrow."]}, "run_times": {"this_property": ["HSE06 single point (6 atoms, 75 k-points): 5 s on 16 vCPUs (AMD EPYC).", "HSE06 DFPT permittivity and Born charges with their ground state (6 atoms, 75 k-points, 1,568-point k-mesh for the field's response in a reduced basis, 2,560-point k-mesh for the sum of the electric susceptibility, 18-point k-mesh for the exact exchange in that response): 8.0 min on 16 vCPUs (Intel Xeon).", "Together these used 2.1 vCPU-hours."]}}